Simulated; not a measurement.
{"formula": "PrNb3O9", "space_group": "P2_1/c", "property": "band gap under pressure", "method": {"name": "r²SCAN, from cells of slightly less and more volume with the shape and atoms relaxed, at 0 K", "program": "our DFT code", "known_error": "In our tests of r²SCAN on nine mostly stiff crystals without moments, the gap's dE/d ln V was on average 1.0 eV from the measured one and its dE/dP 7 meV per GPa, though a soft crystal's error per GPa can be many times that; none of those tests used our PAW files with 4f in the core."}, "notes": ["With 4f held in the core, the band edges are those of the other electrons, and the real crystal may have a 4f level between them.", "The remaining notes are on the crystal's structure and ground state.", "Pr is calculated as trivalent, with its 4f electrons held in the core, so their moment and levels are left out. Its PAW file is pslibrary's, regenerated with an added f projector that was set by agreement with VASP.", "Pr's filled 4f level can really lie above the anions' bands, and narrow the gap greatly.", "The gap in r²SCAN is usually too narrow, unless a real 4f level lies inside it."], "values": {"gap_slope_with_pressure_meV_per_GPa": 20.5, "gap_slope_with_log_volume_eV": -2.67, "least_direct_gap_slope_with_log_volume_eV": -2.77, "hydrostatic_bulk_modulus_GPa": 130}, "structure": {"cell": {"a": 5.404, "b": 7.645, "c": 16.4, "beta": 92.13}, "sites": [["Pr", "4e", 0.032, 0.2499, 0.4675], ["Nb", "4e", 0.0078, 0.0294, 0.2487], ["Nb", "4e", 0.4726, 0.0178, 0.6003], ["Nb", "4e", 0.4797, -0.0015, 0.1007], ["O", "4e", 0.0947, 0.2451, 0.7418], ["O", "4e", 0.1516, 0.5516, 0.6437], ["O", "4e", 0.1559, 0.5588, 0.1438], ["O", "4e", 0.2667, 0.5367, 0.4827], ["O", "4e", 0.2671, 0.5351, 0.983], ["O", "4e", 0.315, 0.5483, 0.8112], ["O", "4e", 0.3193, 0.5529, 0.3101], ["O", "4e", 0.3549, 0.2488, 0.0814], ["O", "4e", 0.4439, 0.2488, 0.9045]], "relaxed_in": "r²SCAN", "starting_structure": "a measured one from the Crystallography Open Database"}, "ground_state": {"method": "r²SCAN", "program": "our DFT code", "energy_above_hull_meV_per_atom": 0, "band_gap_eV": 3.47, "magnetic_order_without_4f_moments": "none"}, "notes_on_the_results": {"notes": ["With 2% less and more volume (steps of 0.02 in ln V), and the shape and atoms relaxed, the pressure changes by +2.73 and −2.46 GPa, which is a bulk modulus of 130 GPa. Each 1% of volume changes a by 0.25%, b by 0.39% and c by 0.36%, and the angles too.", "The r²SCAN gap changes by +58 meV when squeezed and by −49 meV when stretched, so dE/d ln V is −2.67 eV and dE/dP is 20.5 meV per GPa.", "The least direct gap changes by +55 meV when squeezed and by −56 meV when stretched, so its dE/d ln V is −2.77 eV and its dE/dP is 21.3 meV per GPa."]}, "run_times": {"this_property": ["Our DFT code, r²SCAN relaxation in a fixed cell, 9 runs (52 atoms, 75 k-points): from 58 s (7 steps) to 2.8 min (8 steps) on 16 vCPUs, summing to 15 min.", "Our DFT code, r²SCAN single point with band energies, 3 runs (52 atoms, 12 k-points): from 23 s (bands at 47 k-points) to 35 s (bands at 45 k-points) on 16 vCPUs (Intel Xeon), summing to 92 s.", "Together these used 4.4 vCPU-hours."]}}